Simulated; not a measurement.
{"formula": "BaFe12O19", "space_group": "P6_3/mmc", "property": "the optical frequencies, with the atoms that move in each", "method": {"name": "lattice dynamics at Γ, starting from the crystal as relaxed in PBE+U (U = 3.5 eV on Fe)", "program": "our DFT code", "run_in": "PBE+U", "as_run": ["Our DFT code calculated the vibrations at Γ by perturbation theory in PBE+U, for the relaxed crystal, in its magnetic order."], "in_general": "The harmonic frequencies at the zone centre of the primitive cell are calculated in the ground state's own method and magnetic order, for a metal or an insulator. They leave out the longitudinal shift, anharmonicity and the rest of the zone, so they can't show that a crystal is stable. Against 15 or more crystals' measurements, r²SCAN's and HSE06's highest frequency was typically 2 or 3% off, more if soft. Our DFT code gives the force constants, or VASP the forces on displaced atoms, from which our own scripts take them. The scripts impose the crystal's symmetry and the acoustic sum rule, and find the modes."}, "notes": ["Our DFT code calculated the vibrations at Γ by perturbation theory in PBE+U, for the relaxed crystal, in its magnetic order."], "caution": "Some of these results are doubtful; see the notes after them.", "structure": {"cell": {"a": 5.967, "c": 23.459}, "sites": [["Ba", "2c", "1/3", "2/3", 0.25], ["Fe", "2a", 0, 0, 0], ["Fe", "2b", 0, 0, 0.25], ["Fe", "4f", "1/3", "2/3", 0.5268], ["Fe", "4f", "1/3", "2/3", 0.6901], ["Fe", "12k", 0.1687, 0.3374, 0.1083], ["O", "4e", 0, 0, 0.1509], ["O", "4f", "1/3", "2/3", 0.0551], ["O", "6h", 0.8184, 0.6368, 0.25], ["O", "12k", 0.1573, 0.3146, 0.5519], ["O", "12k", 0.4975, -0.005, 0.1497]], "relaxed_in": "PBE+U (U = 3.5 eV on Fe)", "starting_structure": "a measured one from the Crystallography Open Database"}, "values": {"lowest_optical_vibration_at_Γ_in_cm⁻¹": -59, "highest_vibration_at_Γ_without_the_longitudinal_shift_in_cm⁻¹": 665}, "notes_on_the_results": {"notes": ["Optical vibrations at Γ in cm⁻¹, each with the element that has the largest share of its kinetic energy: 59i (91% Fe), 33i (89% Fe), 46 (×2, 71% Fe), 48 (×2, 46% Fe), 80 (×2, 74% Ba), 82 (×2, 76% Fe), 90 (70% Fe), 90 (73% Ba), 92 (×2, 58% Ba), 104 (80% Ba), 108 (83% Fe), 108 (83% Fe), 114 (92% Fe), 114 (92% Fe), 117 (×2, 75% Fe), 123 (×2, 88% Fe), 130 (69% Fe), 152 (×2, 65% Fe), 155 (×2, 84% Fe), 159 (×2, 77% Fe), 159 (×2, 79% Fe), 159 (×2, 90% Fe), 163 (×2, 89% Fe), 165 (91% O), 165 (91% O), 170 (×2, 93% Fe), 170 (×2, 92% Fe), 176 (77% Fe), 182 (85% Fe), 194 (86% Fe), 195 (×2, 78% Fe), 199 (×2, 78% Fe), 199 (89% Fe), 202 (84% Fe), 204 (79% Fe), 208 (×2, 56% Fe), 212 (×2, 72% O), 222 (×2, 52% Fe), 228 (×2, 53% O), 228 (×2, 84% O), 239 (×2, 64% Fe), 241 (76% Fe), 249 (×2, 57% Fe), 252 (100% O), 252 (100% O), 262 (×2, 85% O), 262 (×2, 91% O), 262 (×2, 90% O), 266 (×2, 80% O), 272 (×2, 75% Fe), 273 (52% O), 278 (83% Fe), 291 (100% O), 291 (100% O), 292 (75% Fe), 295 (×2, 67% O), 297 (×2, 68% Fe), 299 (×2, 75% O), 303 (63% O), 307 (85% Fe), 309 (58% Fe), 314 (×2, 70% Fe), 318 (65% Fe), 321 (×2, 94% O), 323 (×2, 92% O), 329 (×2, 81% Fe), 329 (60% O), 331 (57% O), 334 (×2, 86% Fe), 353 (×2, 90% O), 356 (×2, 91% O), 361 (×2, 91% O), 366 (×2, 92% O), 373 (56% O), 381 (58% O), 383 (65% O), 388 (×2, 88% O), 388 (×2, 88% O), 389 (×2, 87% O), 389 (×2, 87% O), 389 (51% Fe), 405 (92% O), 405 (92% O), 406 (92% O), 406 (92% O), 418 (×2, 85% O), 419 (×2, 91% O), 419 (×2, 86% O), 419 (×2, 91% O), 419 (58% O), 427 (72% O), 430 (60% O), 439 (63% O), 451 (83% O), 454 (83% O), 458 (81% O), 468 (93% O), 472 (91% O), 489 (×2, 91% O), 490 (×2, 90% O), 491 (×2, 92% O), 492 (×2, 90% O), 500 (×2, 85% O), 501 (×2, 86% O), 501 (×2, 87% O), 503 (×2, 88% O), 530 (×2, 79% O), 530 (×2, 79% O), 547 (86% O), 559 (×2, 95% O), 561 (×2, 96% O), 562 (×2, 96% O), 564 (×2, 97% O), 564 (88% O), 564 (88% O), 604 (80% O), 620 (98% O), 620 (98% O), 630 (92% O), 632 (94% O), 637 (93% O), 638 (93% O), 640 (99% O), 641 (98% O), 664 (99% O), 665 (99% O). In a polar crystal these are the transverse frequencies.", "An imaginary frequency means that in PBE+U the crystal would distort along that vibration. Moving the atoms along the vibration at 59i cm⁻¹ would lower the space group to P6_3mc.", "By site, the lowest vibration's kinetic energy is 89% Fe2.", "With an imaginary vibration, no element's frequency in step with its copies is given, nor the root mean square of all."], "on_the_method": {"caveats": ["An imaginary frequency means that in PBE+U the crystal would distort along that vibration."]}}, "run_times": {"this_calculation": ["Our DFT code, PBE+U DFPT Γ-point phonons with their ground state (64 atoms, 50 k-points, spin-polarised): 2.6 h on 32 vCPUs (AMD EPYC)."]}}